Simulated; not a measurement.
{"formula": "LaAg(SeO4)2", "space_group": "P-3m1", "property": "refractive index and optical absorption", "method": {"name": "r²SCAN by independent particles, moved to HSE06's gap, without excitons, local fields, phonons or spin–orbit coupling", "program": "dft", "known_error": "In our tests on 54 crystals with direct gaps over 1.2 eV, it missed the refractive index measured below the gap by 3% on average, while Abbe numbers were about a quarter too high, and absorption near the edge was often only half the measured."}, "notes": ["r²SCAN misplaces the f levels of La, so the transitions from or to them are unreliable.", "The remaining notes are on the crystal's structure and ground state.", "r²SCAN puts Cu's and Ag's filled d levels too high, so such a compound's gap is typically 0.8 to 1.5 eV too narrow, and can close."], "caution": "Some of these results are doubtful; see the notes after them.", "values": {"refractive_index_at_long_wavelengths": 1.73, "electronic_permittivity": 2.98, "refractive_index_at_589_nm": 1.75, "refractive_index_at_589_nm_by_polarisation": {"across c": 1.73, "along c": 1.79}, "birefringence_at_long_wavelengths": 0.054, "birefringence_at_589_nm": 0.055, "abbe_number": 46, "onset_of_direct_absorption_at_1_per_μm_eV": 5.46, "onset_above_band_gap_eV": 0.84, "onset_of_direct_absorption_at_10_per_μm_eV": 6.53, "direct_absorption_at_589_nm_per_μm": 0, "efficiency_of_an_ideal_solar_cell_0.5_μm_thick_by_direct_absorption_percent": 0.0}, "structure": {"cell": {"a": 5.761, "c": 6.978}, "sites": [["Ag", "1a", 0, 0, 0], ["La", "1b", 0, 0, 0.5], ["Se", "2d", "1/3", "2/3", 0.1852], ["O", "2d", "1/3", "2/3", 0.9552], ["O", "6i", 0.1791, 0.8209, 0.2741]], "relaxed_in": "r²SCAN", "starting_structure": "a calculated one from the Alexandria database"}, "ground_state": {"method": "r²SCAN", "program": "dft", "energy_above_hull_meV_per_atom": 71, "magnetic_order": "none"}, "notes_on_the_results": {"notes": ["Every transition is moved up by 1.36 eV, which makes the least direct gap 4.62 eV, as in HSE06. That is also its band gap.", "The transition across r²SCAN's least direct gap, at Γ, is forbidden or nearly so: its Kane energy 2|p|²/m is under 0.01 eV. The first transition at that point whose mean Kane energy is 1 eV or more lies 1.92 eV higher.", "Direct absorption that is under 1 per μm, but can still matter in a thick piece, begins at the least direct gap of 4.62 eV.", "Some polarisation reaches 1 per μm at 5.25 eV, and at 5.77 eV all of them do, a spread of 0.52 eV. By axis, it is first reached at 5.25 eV across c and 5.77 eV along c.", "Up to 12 eV, the mean ε₂, smoothed by 0.1 eV, has peaks of 3.0 at 8.3 eV, 3.8 at 10.0 eV and 4.5 at 11.4 eV.", "Spin–orbit coupling, which is left out, narrows the band gap by 0.07 eV, and may move the onsets by as much.", "The onsets share the error of HSE06's gap. In our tests on crystals other than halides to which it gave 4 to 6 eV, HSE06 missed 14 measured band gaps by 0.4 eV on average, nearly always too narrow, and 28 edges of absorption by as much, either way.", "The remaining notes are on the crystal's structure and ground state.", "The crystal lies 71 meV per atom above another structure of this formula, one built by analogy with a form of NaPrSe₂O₈, in space group P-1."]}, "run_times": {"this_property": ["HSE06 single point with band energies (12 atoms, 36 k-points, bands at 3 k-points): 15 s on 16 vCPUs (AMD EPYC).", "r²SCAN single point with independent-particle optics (12 atoms, 100 k-points, 109 bands, k·p interpolation between the k-points): 48 s on 4 vCPUs (AMD EPYC).", "r²SCAN single point with independent-particle optics (12 atoms, 100 k-points, 1 k-point for the optics, 33 empty bands): 15 s on 4 vCPUs (AMD EPYC).", "Together these used 8.2 vCPU-minutes."]}}